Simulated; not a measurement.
{"formula": "Zn3InGaO6", "space_group": "R3m", "property": "Seebeck coefficient against doping and temperature", "of": {"carriers": "holes"}, "method": {"name": "Boltzmann equation at a constant relaxation time, on HSE06's bands with spin–orbit coupling, as our own script fitted them to its levels and r²SCAN's", "program": "The DFT code and BoltzTraP2 26.3.1", "known_error": "In our only tests with gaps over 1 eV in r²SCAN, on three oxides and TiCoSb, whose gaps reach 2.2 eV, it fell short of all 14 measured coefficients, typically by a third. Our checks add no k-points between the lines that a note describes, so a value can occasionally be off by several times what they show, above all where many bands cross near an edge, as in a supercell."}, "notes": ["Each mass is that of one parabolic band with as many holes and the same conductivity or Seebeck coefficient.", "While one sign of carrier conducts, the coefficient depends on how the relaxation time changes with energy, and not on its length. The second set of values has scattering in proportion to the density of states, which in doped crystals missed measurements by more, nearly always falling short, and sometimes had the wrong sign.", "Doping only moves the Fermi level in the static crystal's bands, which is crude at 10²¹ per cm³. Phonon drag and polarons are left out, and whether the crystal can be so doped or so heated isn't calculated.", "The remaining notes are on the crystal's structure and ground state.", "The gap of an oxide of Zn, Cd, In or tetravalent Sn in r²SCAN is often half the real one."], "caution": "Some of these results are doubtful; see the notes after them.", "structure": {"cell": {"a": 3.288, "c": 41.393}, "sites": [["Zn", "3a", 0, 0, 0], ["Zn", "3a", 0, 0, 0.1243], ["Zn", "3a", 0, 0, 0.5197], ["In", "3a", 0, 0, 0.2599], ["Ga", "3a", 0, 0, 0.3955], ["O", "3a", 0, 0, 0.0624], ["O", "3a", 0, 0, 0.1719], ["O", "3a", 0, 0, 0.3481], ["O", "3a", 0, 0, 0.4431], ["O", "3a", 0, 0, 0.5671], ["O", "3a", 0, 0, 0.9528]], "relaxed_in": "r²SCAN", "starting_structure": "a calculated one from the Materials Project"}, "values": {"net_doping_per_cm3": [1e+18, 1e+19, 1e+20, 1e+21], "seebeck_coefficient_microvolt_per_K": {"300 K": [638, 439, 242, 64], "600 K": [700, 501, 303, 114], "900 K": [748, 549, 352, 165]}, "seebeck_coefficient_with_scattering_by_density_of_states_microvolt_per_K": {"300 K": [620, 423, 228, 55], "600 K": [681, 482, 284, 88], "900 K": [711, 513, 314, 114]}, "seebeck_coefficient_by_axis_microvolt_per_K": {"a": {"300 K": [637, 439, 242, 63], "600 K": [699, 501, 303, 113], "900 K": [745, 547, 349, 162]}, "c": {"300 K": [null, null, null, null], "600 K": [null, null, null, null], "900 K": [null, null, null, null]}}, "conductivity_over_relaxation_time_1e18_per_ohm_m_s": {"300 K": [0.012, 0.12, 1.2, 11], "600 K": [0.012, 0.12, 1.1, 11], "900 K": [0.01, 0.1, 1.0, 9.3]}, "conductivity_over_relaxation_time_by_axis_1e18_per_ohm_m_s": {"a": {"300 K": [0.018, 0.18, 1.8, 17], "600 K": [0.017, 0.17, 1.7, 16], "900 K": [0.015, 0.15, 1.5, 14]}, "c": {"300 K": [null, null, null, null], "600 K": [null, null, null, null], "900 K": [null, null, null, null]}}, "fermi_level_below_the_valence_band_top_eV": {"300 K": [-0.13, -0.07, -0.01, 0.12], "600 K": [-0.31, -0.19, -0.07, 0.11], "900 K": [-0.51, -0.33, -0.15, 0.07]}, "conductivity_mass_in_electron_masses": {"300 K": [2.4, 2.4, 2.4, 2.5], "600 K": [2.4, 2.5, 2.5, 2.6], "900 K": [2.7, 2.7, 2.8, 3.0]}, "seebeck_mass_in_electron_masses": {"300 K": [3.1, 3.0, 2.9, 2.2], "600 K": [2.5, 2.5, 2.4, 2.1], "900 K": [2.4, 2.4, 2.4, 2.4]}, "highest_power_factor_over_relaxation_time_1e10_W_per_m_K2_s": {"300 K": 8.1, "600 K": 16, "900 K": 26}, "doping_at_that_power_factor_per_cm3": {"300 K": 2e+20, "600 K": 5e+20, "900 K": 1e+21}, "seebeck_coefficient_at_that_power_factor_microvolt_per_K": {"300 K": 170, "600 K": 170, "900 K": 165}, "gap_of_these_bands_eV": 2.79}, "ground_state": {"method": "r²SCAN", "program": "dft", "energy_above_hull_meV_per_atom": 14, "magnetic_order": "none"}, "notes_on_the_results": {"notes": ["The bands are r²SCAN's, corrected by a fit to HSE06's own levels at 51 k-points. Near the edges the fit misses a point that is left out of it by about 4 meV, on average.", "The bands have a gap of 2.79 eV, against a gap of 1.54 eV in r²SCAN with spin–orbit coupling.", "The sums count the calculated bands' states within 1.2 eV of the band edges, with BoltzTraP2's limit on the Fermi function's argument (fd._FD_XMAX) set to 60. For the second set, our script finds the mean squared velocity at each energy in bins of 0.005 meV, on up to eight randomly shifted k-meshes.", "BoltzTraP2 interpolated the bands from 798 k-points that symmetry leaves distinct, and misses further points near the edges by about 1 meV. The crystal's lattice planes lie up to 13.8 Å apart, so each k-point near a band edge was put on a line of 16 across the zone, at right angles to those planes. As a check, the sums were repeated with lines of half as many, and with a Fourier series that is smoother from one line to the next, each time with other random shifts. That changes the given tables of Seebeck coefficients and conductivities by 5% or less, with a coefficient's size taken as at least 86 μV/K and at most 500. Any that it changes by over 5%, or doesn't give, is null, as is an axis's coefficient wherever its conductivity is. So is any mass or power factor that rests on one, or itself changes by over 10%, or whose best doping isn't settled. The values along an axis are null wherever it conducts under 2% as well as the best, since the fit's errors of a few meV can exceed the bands' own dispersion along it.", "The values without an axis are for grains of all orientations side by side. It can conduct under 5% as well along c as it does at best, so the coefficient there is of little use.", "The highest power factor is sought among the dopings of 10¹⁷ to 10²¹ per cm³ that give the coefficient the carriers' own sign, and leave the Fermi level within 0.5 eV of the gap. At 900 K it is still rising at one of those limits."]}, "run_times": {"this_property": ["r²SCAN+SOC single point with band energies, 9 runs (11 atoms, 100 k-points): from 11 s (bands at 9 k-points) to 60 s (bands at 144 k-points) on 16 vCPUs, summing to 3.8 min.", "r²SCAN+SOC single point with band energies (11 atoms, 100 k-points, bands at 5 k-points): 29 s on 4 vCPUs (AMD EPYC).", "Gaussian-process model of a hybrid's correction to the bands, 3 runs: 1 to 2 s each on 4 vCPUs (Intel Xeon), summing to 4 s.", "HSE06+SOC single point with band energies, 2 runs (11 atoms, 25 k-points, light settings): 1.8 min (bands at 20 k-points) and 2.5 min (bands at 26 k-points) on 16 vCPUs (AMD EPYC).", "BoltzTraP2, band interpolation and Boltzmann transport, 3 runs (11 atoms, 22 bands): from 34 s (406 irreducible k-points) to 69 s (798 irreducible k-points) on 4 vCPUs (AMD EPYC), summing to 2.6 min.", "Together these used 2.4 vCPU-hours."]}}